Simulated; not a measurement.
{"formula": "Rb3Ta(O2)4", "space_group": "I-42m", "property": "spin–orbit splittings at the band edges", "method": {"name": "r²SCAN with spin–orbit coupling", "program": "dft", "known_error": "In our tests on 11 semiconductors with no atom heavier than tellurium, r²SCAN's split-off energies were typically 5% under the measured ones (in Carrier and Wei, arXiv:cond-mat/0403409), while its gaps are usually too narrow, and its spin splittings have had only one test against measurement (Sakano et al., arXiv:1205.3005)."}, "notes": ["The bands, and so the gap, were made self-consistent with spin–orbit coupling, with no atom moved.", "Coordinates of k are in the reciprocal axes of the conventional cell.", "The remaining notes are on the crystal's structure and ground state.", "In a wide-gap oxide of Ti, V, Nb, Ta, Mo or W, the gap in r²SCAN is typically 0 to 15% below the measured edge of absorption, by our tests."], "values": {"r²SCAN_gap_without_the_coupling_eV": 3.93, "r²SCAN_gap_with_the_coupling_eV": 3.92, "valence_top_at": "near k = (0.5, 0.5, 0.04)", "conduction_bottom_at": "near k = (0, 0, 0.67)", "valence_spin_splitting_meV": 0, "valence_spin_splitting_coefficient_α_eV_Å": "under 0.05", "conduction_spin_splitting_meV": 0}, "structure": {"cell": {"a": 7.096, "c": 7.977}, "sites": [["Rb", "2a", 0, 0, 0], ["Rb", "4d", 0, 0.5, 0.25], ["Ta", "2b", 0, 0, 0.5], ["O", "8i", 0.135, 0.135, 0.3153], ["O", "8i", 0.2045, 0.2045, 0.4809]], "relaxed_in": "r²SCAN", "starting_structure": "a calculated one from the Materials Project"}, "ground_state": {"method": "r²SCAN", "program": "dft", "energy_above_hull_meV_per_atom": 96, "magnetic_order": "none"}, "notes_on_the_results": {"notes": ["Without the coupling, neither edge is a threefold level that lies clear of the other bands, so no split-off energy is given.", "Spins at the valence edge: the band's two branches lie within 1 meV of each other. Near the zone-boundary point k = (0.5, 0.5, 0) they have no splitting that is linear in k, or one with a coefficient under 0.05 eV Å.", "Spins at the conduction edge: the band's two branches lie within 1 meV of each other. The edge is a valley away from the k-points at which time reversal makes them meet, so it has no linear coefficient."]}, "run_times": {"this_property": ["r²SCAN+SOC single point with band energies (12 atoms, 75 k-points, with a search for the band edges over many further k-points): 20 s on 16 vCPUs (AMD EPYC)."]}}